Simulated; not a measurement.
{"property": "adsorption energy", "adsorbate": "Pt(MeCp)Me3", "adsorbate_name": "trimethyl(methylcyclopentadienyl)platinum", "adsorbate_formula": "C9H16Pt", "surface": "TiN(111), with a full layer of O in the places of the next N, and H on one O in three", "series": ["Adsorption of Pt(MeCp)Me3 on the metals, nitrides and oxides that meet in selective deposition, changing the surface", "Adsorption of Pt(MeCp)Me3 on TiN(111), changing how the surface is ended"], "definition": "The energy of the slab with one adsorbate, less those of the relaxed clean slab and the free adsorbate, so that a negative one means binding. It has no zero-point, thermal or spin–orbit term.", "method": "Plane-wave PAW DFT, with a dipole correction and Gaussian smearing of 0.2 eV, extrapolated to none. r²SCAN+rVV10 relaxed the slabs at a cutoff of 570 eV with a shifted 2×2 mesh, and their energies are single points with a shifted 3×3 mesh. rev-vdW-DF2 and vdW-DF2 each relaxed the lowest structure and its references again, with no search of its own (so a looser form may be lower in it) and with the slab scaled to its own lattice, at 510 eV (570 for vdW-DF2). The free adsorbate is in a box, at Γ with 0.01 eV of smearing, relaxed from a conformer that the learned potential OrbMol chose. The DFT code's cutoffs are the middle of a smooth edge, and its single points have its search for lower electronic states. The slab's runs have no spin.", "slab": "The slab was cut from the bulk crystal, with 7 atomic layers, of which 4 are Ti. The lowest 3 are held at the bulk's places. A held layer of O covers its back. Its cell has 48 Ti, 36 N, 24 O and 4 H, and one adsorbate on one side, which is 1.08 per nm².", "search": "The learned potential PET-MAD with D3 and another learned potential proposed poses from 240 starts and 48 further moves. DFT took a few steps in 14 trials, and went on to relax 4. The search was for the whole molecule, and didn't look for its reactions, whose products may lie much lower. A further search with PET-MAD, from 80 more starts, let the molecule's ligands slip on its metal, and DFT's trials include its best whole poses. Starts were put in contact, so a barrier may lie between the gas and a structure here.", "known_errors": "This sort of face wasn't checked against measurements. On others r²SCAN+rVV10 mostly bound small adsorbates too strongly, with mean errors of 23% for atoms, radicals and CO on bare metals, 31% for other molecules there and 41% on bare conducting compounds. Against the RPA on its own structures, on Cu, Ru, Mo and TiN, r²SCAN+rVV10 bound molecules more strongly by 0.42 eV on average (44%, in 38 cases), and atoms and radicals by 0.45 eV (12%, in 17). rev-vdW-DF2 did so by 21% and 13%. In 70 random cases, two searches that were at least as thorough as this one differed by over 0.05 eV in five (by up to 1.2 eV, or about 50%), and in a sixth only one of them found a minimum with the molecule whole. So a lower structure is missed in a few per cent or more. In 25 cases, 1.3 to 2 times the area moved the energy by 0.02 eV on average (1%), and 0.19 at most. On ten metallic faces two more held layers moved CO's and O's energies by 0.06 eV on average (2%), and by 0.13 at most.", "notes": ["The full, ordered layer is an idealised ending."], "adsorption_energy_eV": {"r²SCAN+rVV10": -0.91, "rev-vdW-DF2": -0.78, "vdW-DF2": -0.76}, "agreement": "The 3 functionals agree on the sign. They span 0.15 eV, or 16% of r²SCAN+rVV10's value.", "log10_of_the_desorption_rate_per_s": {"about": "Only an estimate, which takes the binding energy for the barrier. Its prefactor of 1e16 per second is assumed, and could be off by two or three powers of ten. Each 0.1 eV of error in the energy is about another, and r²SCAN+rVV10 mostly binds too strongly, so the true rate is probably higher, and may lie outside the range. A reaction may come first.", "150 °C": {"r²SCAN+rVV10": 5, "range_over_the_functionals": [5, 7]}, "300 °C": {"r²SCAN+rVV10": 8, "range_over_the_functionals": [8, 9]}}, "in_r²SCAN+rVV10": {"geometry": {"about": "A bond here is a distance within 0.4 Å of the sum of two covalent radii, or 0.3 Å with H.", "binding": "No atom of it is within bonding distance of the surface, and it has no ordinary hydrogen bond.", "pair_that_comes_nearest_to_a_bond_ang": {"adsorbate Pt to surface H": 2.73}, "height_of_its_lowest_C_over_the_outermost_O_ang": 2.83, "its_most_changed_bonds_free_and_adsorbed_ang": {"Pt–C": [[2.328, 2.313], [2.332, 2.323], [2.056, 2.065], [2.06, 2.069]], "C–C": [[1.421, 1.431], [1.428, 1.421], [1.431, 1.435], [1.434, 1.432]]}, "largest_move_in_the_slab_but_for_H_ang": {"Ti": 0.02}, "shortest_distance_to_its_periodic_images_ang": 3.98}, "parts_of_the_energy_eV": {"straining_the_slab": 0.01, "straining_the_adsorbate": 0.05, "between_its_periodic_images_without_the_slab": -0.03, "joining_the_two_in_those_shapes": -0.94}, "rVV10's_term_within_the_whole_eV": -0.59, "bader_charges_e": {"net_on_the_adsorbate's_atoms": 0.02}, "dipole_of_the_free_adsorbate_debye": 1.8, "work_function_clean_and_covered_eV": [3.53, 3.54], "structure": {"about": "In Å, from the slab's nearest atom, with z along the outward normal.", "cell_ang": [[10.347, 0.0, 0.0], [-5.174, 8.961, 0.0], [0.0, 0.0, 31.0]], "adsorbate": ["Pt -0.08 -0.01 2.73", "C -1.77 -1.13 3.87", "C -2.14 -1.11 2.50", "C -3.36 -0.48 1.92", "C -1.14 -1.84 1.77", "C -0.18 -2.32 2.71", "C -0.55 -1.88 4.00", "H -2.33 -0.67 4.68", "H -3.12 0.08 1.02", "H -3.83 0.20 2.64", "H -4.09 -1.26 1.66", "H -1.16 -2.04 0.71", "H 0.70 -2.89 2.47", "H -0.03 -2.08 4.92", "C -0.68 1.78 1.88", "H -1.35 1.58 1.04", "H 0.16 2.37 1.52", "H -1.23 2.35 2.64", "C 1.79 0.21 1.88", "H 1.92 -0.53 1.08", "H 2.54 0.03 2.65", "H 1.94 1.20 1.46", "C 0.71 1.24 4.17", "H 1.42 0.67 4.78", "H 1.23 2.08 3.72", "H -0.10 1.61 4.80"], "nearest_atoms_of_the_slab": ["H 0.00 0.00 0.00", "H -5.21 -0.01 -0.02", "O 0.00 -2.99 -1.10", "O -2.58 -1.50 -1.10", "O -2.59 1.48 -1.10", "O 2.59 -1.50 -1.10", "O 2.59 1.49 -1.11", "O 0.00 2.98 -1.11", "O 0.00 0.00 -0.97", "O -5.18 -0.01 -0.99", "H -2.58 -4.48 -0.02", "Ti -1.69 -2.93 -2.13", "H -2.57 4.44 -0.02", "O -2.59 -4.48 -0.99", "Ti -1.80 0.00 -2.12", "O -5.17 -2.99 -1.10", "Ti -1.68 2.91 -2.12", "Ti 0.90 -1.56 -2.11", "Ti 3.37 0.00 -2.12", "Ti -4.27 1.56 -2.11", "Ti -4.27 -1.57 -2.12", "Ti 0.90 1.55 -2.11", "O -2.58 4.47 -0.98"]}}, "as_the_other_functionals_relaxed_it": {"rev-vdW-DF2": {"lattice_longer_by_percent": 0.1, "distance_from_its_Pt_to_H_ang": 2.75}, "vdW-DF2": {"lattice_longer_by_percent": 2.5, "distance_from_its_Pt_to_H_ang": 2.89}}, "orbital_levels_from_the_vacuum_eV": {"about": "An empty level within 1.2 eV of the vacuum is left out.", "r²SCAN+rVV10": {"free_adsorbate": {"highest_filled": -5.28}}}, "runs_below": "They are those on the slab with its adsorbate, and any that ran out of memory. The references' had like inputs, and are left out with their warnings. The first steps were stopped after six on purpose, which the DFT code can call a failure.", "run_times": ["relaxations with a learned potential, and not DFT (138 atoms): 29 s on one shared H100.", "search for poses with the learned potential PET-MAD-S 1.6.0 and D3, 2 runs (138 atoms): 1,603 to 1,680 s each on 16 vCPUs (AMD EPYC).", "r²SCAN+rVV10 first steps from several poses in the DFT code, 4 runs (138 atoms): 616 to 1,637 s each on 8 vCPUs (AMD EPYC, Intel Xeon).", "r²SCAN+rVV10 relaxation, 5 runs (138 atoms): 163 to 1,024 s each on 8 vCPUs (AMD EPYC, Intel Xeon).", "run in the DFT code that needed more memory, 2 runs: 444 to 722 s each on 8 vCPUs (AMD EPYC).", "r²SCAN+rVV10 single point (138 atoms): 578 s on 16 vCPUs (Intel Xeon).", "r²SCAN+rVV10 single point (138 atoms): 891 s on 8 vCPUs (AMD EPYC).", "rev-vdW-DF2 relaxation (138 atoms): 1,650 s on 8 vCPUs (Intel Xeon).", "rev-vdW-DF2 single point (138 atoms): 158 s on 8 vCPUs (AMD EPYC).", "vdW-DF2 relaxation (138 atoms): 775 s on 8 vCPUs (AMD EPYC).", "vdW-DF2 single point (138 atoms): 81 s on 16 vCPUs (AMD EPYC)."]}